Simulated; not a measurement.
{"formula": "BaMg2InSn", "space_group": "P4/nmm", "property": "optical response and colour of a metal", "method": {"name": "r²SCAN", "program": "dft", "known_error": "In our tests on 21 metals, its reflectance near 633 nm missed the measured one by 4 percentage points in the median, but by 19 to 28 in copper, TiN and AuAl₂, and in an earlier test by 38 in VN."}, "notes": ["The spectrum is that of independent particles, without local fields or spin–orbit coupling. The free electrons' damping isn't calculated, but taken as 0.1 eV. The transitions between bands are smeared by 0.1 eV, and their lifetimes, which would smooth peaks and dips, are left out.", "A reflectance is a flat surface's at normal incidence, and the colour is that of its mirror reflection in daylight. They and ε are means over polarisations. The film is free-standing and has that mean ε, and the sunlight is AM1.5G. The sphere is far smaller than the wavelength, and a value for a range is a mean over photon energy. The dip is the lowest clear local minimum from 390 to 750 nm, and its place is only rough.", "The lowest plasmon is taken as the first energy at which ε₁ rises through zero with an ε₂ under 2, or under 5 if that zero is sharp. The strongest peak of energy loss can lie far higher. Over 8 eV ε₁ often grazes zero, so the plasmon can be many eV wide, and another zero could have counted. Its energy hasn't been tested against measurement."], "values": {"unscreened_plasma_energy_of_free_electrons_eV": 3.89, "least_unscreened_plasma_energy_over_polarisations_eV": 1.17, "polarisation_of_plasmon_and_onset": "across c", "lowest_plasmon_eV": 10.84, "interband_onset_eV": null, "reflectance_percent": {"450 nm": 51, "550 nm": 48, "633 nm": 42, "650 nm": 41}, "permittivity_at_633_nm": {"ε1": 9.5, "ε2": 16}, "dip_in_reflectance": {"wavelength_nm": 690, "reflectance_percent": 40}, "interband_ε2": {"0.5 eV": 11, "0.75 eV": 17, "1 eV": 13, "1.25 eV": 12, "1.5 eV": 14, "2 eV": 16, "3 eV": 18, "5 eV": 4.0}, "colour_CIELAB": {"L*": 74, "a*": -3, "b*": -4, "C*": 5}, "sunlight_absorbed_by_an_opaque_piece_percent": 48, "daylight_through_a_10_nm_film_percent": 24, "width_of_hyperbolic_range_eV": 0.42, "absorption_of_a_small_sphere_in_water_um2_per_um3": {"400 to 700 nm": 12, "700 to 1350 nm": 8.3}, "mean_interband_ε2_from_800_to_2500_nm": 14}, "structure": {"origin_choice": 2, "cell": {"a": 4.835, "c": 12.53}, "sites": [["Ba", "2c", 0.25, 0.25, 0.2438], ["Mg", "2a", 0.75, 0.25, 0], ["Mg", "2c", 0.25, 0.25, 0.6378], ["In", "2b", 0.75, 0.25, 0.5], ["Sn", "2c", 0.25, 0.25, 0.8657]], "relaxed_in": "r²SCAN", "starting_structure": "a calculated one from the Open Quantum Materials Database"}, "ground_state": {"method": "r²SCAN", "program": "dft", "energy_above_hull_meV_per_atom": 0, "magnetic_order": "none"}, "notes_on_the_results": {"notes": ["The free electrons' plasma energy is 3.89 eV (4.7 across c and 1.2 along c). The plasmon is given for light polarised across c, where the crystal conducts best. That polarisation's ε₁ first rises through zero at 1.61 eV, but with an ε₂ of 9.3 that is too damped to count as a plasmon. The lowest zero that is sharp, or has little loss, is the plasmon at 10.84 eV.", "Up to 8 eV, the mean ε₂ of the transitions between bands has local peaks of 21 at 0.8 eV and 20 at 2.4 eV. For light polarised across c, the ε₂ of the transitions between bands is already over 1 at 0.3 eV, the lowest energy that is looked at, so no onset is given. A clear window, in which it stays under 1 just above the plasmon, is looked for only where the plasmon lies under 5 eV.", "At 633 nm, by axis, ε is 6.7 + 10i across c and 15 + 26i along c. Depending on the polarisation, it reflects 37% across c and 53% along c, a contrast of 16 points.", "Between 0.5 and 5 eV, a small sphere of it in water absorbs with its most prominent peak at 1.60 eV, where its cross-section for each volume is 12 μm² per μm³ and ε is −0.26 + 9.4i for the polarisation that absorbs most. By 5 eV that cross-section has risen further, to 125. The sphere's plasmon needs ε₁ near −3.5 and a small ε₂.", "From 0.3 eV, the lowest energy that is looked at, to 0.72 eV the crystal is hyperbolic: ε₁ is negative for one polarisation and positive for another, and in both larger in size than ε₂. The loss matters least at 0.33 eV, where ε is −186 + 73i across c and 23 + 12i along c. Its upper end is set by the negative ε₁, and just beyond it ε is −20 + 20i across c."]}, "run_times": {"this_property": ["r²SCAN single point with independent-particle optics (10 atoms, 196 k-points, 98-point k-mesh for the optics, 148 bands, k·p interpolation between the k-points): 64 s on 4 vCPUs (AMD EPYC)."]}}